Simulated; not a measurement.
{"formula": "Sc4Ru7Ge6", "space_group": "Im-3m", "property": "Bader charges", "method": {"name": "r²SCAN, with Bader's analysis of the density", "program": "our DFT code", "known_error": "In our tests on over 100 crystals, our DFT code's and VASP's mean charges of an element differed by 0.01 e in the median, and by about 0.3 e at most, in perchlorates, where our DFT code's match a calculation with all the electrons."}, "notes": ["A Bader charge is not an oxidation state: in a salt it's usually smaller, and in an alloy it also counts how the atoms share the space.", "Our own script averages the atoms' charges, and gives any maximum of the density on a bond between two like atoms of a non-metal or metalloid to those atoms.", "Electrons between the atoms, as in an electride, count as an atom's unless the density has a maximum there."], "values": {"mean_charges_e": {"Sc": 1.62, "Ru": -0.64, "Ge": -0.34}, "mean_basin_volumes_Å3": {"Sc": 10.3, "Ru": 17.9, "Ge": 16.7}}, "structure": {"cell": {"a": 8.11}, "sites": [["Sc", "8c", 0.25, 0.25, 0.25], ["Ru", "2a", 0, 0, 0], ["Ru", "12d", 0.25, 0, 0.5], ["Ge", "12e", 0.3104, 0, 0]], "relaxed_in": "r²SCAN", "starting_structure": "a calculated one from the Materials Project"}, "ground_state": {"method": "r²SCAN", "program": "our DFT code", "energy_above_hull_meV_per_atom": 12, "magnetic_order": "none"}, "run_times": {"this_property": ["Our DFT code, r²SCAN single point with Bader charges (17 atoms, 7×7×7 k-mesh): 32 s on 4 vCPUs (Intel Xeon)."]}}